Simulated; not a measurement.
{"formula": "PbReO4I", "space_group": "Pmn2_1", "property": "relaxed structure and formation energy", "method": {"name": "r²SCAN", "program": "dft", "known_error": "On oxides and halides in our tests, it missed measured formation enthalpies by 0.07 eV per atom and volumes by 1% on average. Its competing phases and elements may have used any of our builds. Put on one zero, their energies agreed within 0.13 meV per atom in nine of ten, but about one magnetic run in fifty ended in another state."}, "notes": ["The values with spin–orbit coupling rest on a further run, with no atom moved. All the others leave it out. In our tests on four compounds of Pb, formation energies lay 0.12 eV per atom below measured enthalpies on average without the coupling, and 0.03 below with it.", "The hull is built from a list of measured and predicted phases of these elements, in the same method. Most of those were relaxed by a learned potential and then loosely by DFT, which in a few left the potential's cell as it was.", "In our tests the cohesive energies of 22 transition metals missed by 0.4 eV per atom on average, and a compound carries its elements' errors in proportion.", "Without spin–orbit coupling, which lowers free atoms of Tl, Pb, Bi and Po, the cohesive energy is too high.", "A label such as O1 counts that element's sites, in the structure's order.", "Our list of phases has no other structure of this formula, so none was compared.", "The gap in r²SCAN is typically 20 to 30% too narrow, by our tests.", "With spin–orbit coupling a gap in r²SCAN is usually too narrow, so it needn't be nearer the real one than the gap without."], "caution": "Some of these results are doubtful; see the notes after them.", "structure": {"cell": {"a": 5.997, "b": 9.935, "c": 4.806}, "sites": [["Pb", "2a", 0, 0.199, 0], ["Re", "2a", 0, 0.6167, -0.0366], ["O", "2a", 0, 0.4515, 0.8499], ["O", "2a", 0, 0.6153, 0.3194], ["O", "4b", 0.2399, 0.6994, 0.8524], ["I", "2a", 0, 0.9579, 0.4295]], "relaxed_in": "r²SCAN", "before_relaxation": {"source": "a calculated one from the Open Quantum Materials Database", "space_group": "Pmn2_1", "cell": {"a": 5.905, "b": 9.925, "c": 4.485}, "sites": [["Pb", "2a", 0, 0.1992, 0], ["Re", "2a", 0, 0.6256, 0.051], ["O", "2a", 0, 0.4575, 0.9301], ["O", "2a", 0, 0.6218, 0.4387], ["O", "4b", 0.2489, 0.7124, 0.9457], ["I", "2a", 0, 0.9576, 0.4738]]}}, "values": {"formation_energy_eV_per_atom": -1.518, "energy_above_hull_meV_per_atom": 19, "cohesive_energy_eV_per_atom": 4.8, "band_gap_eV": 2.48, "gap_is_direct": true, "least_direct_gap_eV": 2.48, "density_g_per_cm3": 6.78, "volume_Å3_per_atom": 20.45, "magnetic_order": "none", "formation_energy_with_spin_orbit_eV_per_atom": -1.46, "band_gap_with_spin_orbit_eV": 1.98, "least_direct_gap_with_spin_orbit_eV": 2.07, "dimensions_of_bonding": 3, "is_polar": true, "nearest_neighbours_Å": {"Re–O": 1.71, "Pb–O": 2.51, "Pb–I": 3.16}, "neighbours": {"Pb": "3 O (2 at 2.51 and 1 at 2.61 Å) and 4 I (1 at 3.16, 2 at 3.40 and 1 at 3.64 Å) [4 more O at 3.62 to 3.63 Å]", "Re": "4 O (1 at 1.71, 1 at 1.73 and 2 at 1.74 Å) [ReO₄ tetrahedron]", "O1": "1 Re at 1.73 Å and 1 Pb at 2.61 Å (Re–O–Pb 146°)", "O2": "1 Re at 1.71 Å", "O3": "1 Re at 1.74 Å and 1 Pb at 2.51 Å (Re–O–Pb 155°)", "I": "4 Pb (1 at 3.16, 2 at 3.40 and 1 at 3.64 Å)"}, "lowest_mixture_of_other_formulas": [{"formula": "PbRe2O8", "space_group": "P31m", "share_of_atoms": 0.786, "formation_energy_eV_per_atom": -1.746, "structure_is_from": "the Materials Project"}, {"formula": "PbI2", "space_group": "P6_3mc", "share_of_atoms": 0.214, "formation_energy_eV_per_atom": -0.768, "structure_is_from": "the Materials Project"}], "energy_above_that_mixture_meV_per_atom": 19}, "notes_on_the_results": {"notes": ["DFT reaches this structure both by itself and after a learned potential has taken the relaxation's first steps. No distortion of lower symmetry was looked for, except any that an order of spins or orbitals brings, so the crystal may be unstable against one.", "The crystal's relaxation moved far from the starting structure.", "Through its 3 O and 4 I, Pb shares edges with 4 Pb, and corners with 4 Pb and 3 Re. Through its 4 O, Re shares corners with 3 Pb.", "The formation energy is relative to fcc Pb, hcp Re, O₂ molecules and solid I₂.", "No moments survive from a start with parallel spins.", "The band gap is direct, at the zone-boundary point k = (0.5, 0, 0.5). The valence bands are as high at the zone-boundary point k = (0.5, 0.5, 0.5), to within 0.01 eV. Here k is in the reciprocal axes of the conventional cell."]}, "run_times": {"relaxation_and_ground_state": ["The learned potential PET-MAD, first guess at the structure, which DFT may not use (14 atoms): 12 s on 4 vCPUs (AMD EPYC).", "r²SCAN single point, 3 runs (14 atoms): from 10 s (24 k-points) to 33 s (36 k-points, spin-polarised) on 4 vCPUs (Intel Xeon), summing to 60 s.", "r²SCAN relaxation, 3 runs (14 atoms): from 14 s (24 k-points, 8 steps) to 25 s (24 k-points, 2 steps) on 4 vCPUs, summing to 59 s.", "r²SCAN relaxation (14 atoms, 144 k-points, 2 steps): 14 s on 16 vCPUs (Intel Xeon).", "r²SCAN single point with band energies (14 atoms, 36 k-points, bands at 73 k-points): 28 s on 16 vCPUs (Intel Xeon).", "r²SCAN single point with band energies, 3 runs (14 atoms, 36 k-points): from 15 s (bands at 5 k-points) to 65 s (bands at 42 k-points) on 4 vCPUs (Intel Xeon), summing to 2.1 min.", "r²SCAN+SOC single point with band energies, 2 runs (14 atoms, 24 k-points): 19 s (bands at 14 k-points) and 22 s (with a search for the band edges over many further k-points) on 16 vCPUs (Intel Xeon).", "Together these used 39 vCPU-minutes."]}}